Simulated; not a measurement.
{"material": "amorphous In₁₇Te₈₃", "family": "selector and phase-change alloys", "design": {"base": "Te", "second": "In", "second_percent": 17, "third": null, "third_percent": 0, "fourth": null, "fourth_percent": 0}, "nominal_atomic_percent": {"In": 17.0, "Te": 83.0}, "method": "One cell of this glass. A learned potential (a NEP) made a melt of about 100 atoms at 1400 K. The DFT code then cooled it on r²SCAN+rVV10's own forces, from 1200 to 300 K at 14 K/ps under 0.3 GPa, at Γ, with large-core PAW datasets, a cutoff of 300 eV, a smearing of 0.15 eV, steps of 12 fs and a loose convergence of the electrons. It then relaxed the atoms and the volume at 0 K, with its usual datasets. One cell's values scatter about the glass's. The load was chosen to bring six trial glasses near their measured densities when a learned potential cooled them. So fast a quench leaves more disorder than a real glass has, and the composition may really crystallise or unmix. The DFT code calculated the cells in r²SCAN+rVV10 at Γ, without spin. A cell counts as relaxed if no force is over 0.15 eV/Å. A learned potential proposes how the ions follow a strain or a field, and directions in which it slides are pinned. That can leave one cell's modulus a fifth too high. The moduli are Voigt's averages, an upper bound. Neighbours are counted within 0.4 Å of the sum of their covalent radii but not across four-membered rings, and their means are over the atoms. The mean bond length averages each kind of bond's median. The formation energy is from the elements' crystals, in the same build and at the same cutoff but on their own k-meshes, with no correction. The electrons' responses are plain r²SCAN's. ε∞ and the Born charges are by perturbation theory, on a shifted 2×2×2 mesh. The spectrum is the DFT code's, of independent electrons on a 2×2×2 mesh, with the empty bands raised by HSE06's shift. Tauc's line is fitted where α is 100,000 to 400,000 per cm. The index is at 1550 nm, from that spectrum alone. The index leaves out the defects' absorption, below the Tauc gap or under 0.25 eV in r²SCAN. From that cut up to the foot of the range of Tauc's fit, or to 0.2 eV above the cut if that is higher, ε₂ is capped by a curve of Tauc's form, (1 − cut/E)², which is scaled to meet the spectrum there, so that ε₂ falls to zero with no step. That shape is a choice. The cut, and the share of ε₂ that the cap keeps, are the whole glass's. A nearly gapless cell's index can be a fifth from the others'. The gap between a cell's HSE06 levels is left out where its gap at Γ in r²SCAN+rVV10 is under 0.25 eV, as such a cell may have a lower state with spin.", "check_against_measurements": "None of these values has been checked against measurements.", "atoms_in_the_cell": {"In": 18, "Te": 85}, "density_g_per_cm3": 5.706, "youngs_modulus_gpa": null, "mean_coordination": 2.718, "mean_bond_length_angstrom": 2.84, "formation_energy_ev_per_atom": -0.078, "refractive_index": 4.083, "tauc_gap_ev": 0.849, "bulk_modulus_gpa": null, "shear_modulus_gpa": null, "hse06_gap_between_levels_at_gamma_ev": null, "failures": ["It gave no response to a field. Its gap in r²SCAN is under 0.25 eV, at Γ or on a 2×2×2 mesh, which is too narrow for a response to a field."], "structure_relaxed_by_dft": {"cubic_cell_side_angstrom": 15.547, "positions_angstrom": {"In": [[13.766, 4.075, 14.63], [6.346, 10.275, 6.779], [9.597, 0.271, 3.379], [11.98, 5.437, 10.717], [9.121, 12.532, 13.458], [12.291, 8.404, 7.539], [4.817, 4.175, 4.33], [7.44, 8.827, 14.016], [12.96, 3.833, 7.622], [14.619, 10.927, 2.905], [7.579, 3.808, 9.638], [0.657, 13.19, 14.565], [7.857, 0.206, 0.216], [4.876, 2.938, 11.838], [6.1, 7.888, 2.547], [1.562, 9.075, 1.267], [10.984, 3.453, 1.139], [4.144, 1.437, 8.225]], "Te": [[8.161, 9.515, 3.568], [8.455, 11.584, 1.151], [12.187, 15.364, 2.16], [7.232, 3.523, 5.553], [1.46, 6.757, 15.27], [4.183, 7.024, 4.502], [10.969, 7.056, 12.769], [11.685, 7.06, 5.052], [4.111, 0.44, 10.836], [2.315, 13.894, 1.245], [9.126, 10.292, 7.315], [10.931, 12.27, 2.278], [3.492, 4.18, 7.793], [11.137, 4.336, 5.56], [6.992, 14.659, 10.81], [3.72, 1.258, 1.206], [9.442, 5.762, 8.694], [2.408, 11.276, 8.349], [9.762, 9.202, 0.032], [8.634, 7.408, 5.425], [0.757, 3.125, 9.454], [9.833, 14.508, 7.626], [1.693, 7.462, 10.335], [13.22, 14.638, 4.667], [11.463, 9.6, 10.002], [5.549, 12.325, 5.076], [8.473, 2.449, 1.897], [14.01, 9.621, 10.893], [7.687, 2.689, 12.295], [5.36, 0.192, 14.428], [11.81, 14.035, 10.171], [15.086, 2.013, 7.268], [9.26, 12.803, 10.52], [5.495, 7.329, 15.431], [3.186, 10.884, 4.496], [2.854, 3.799, 13.501], [4.083, 10.305, 1.896], [3.914, 8.419, 11.673], [11.349, 10.88, 13.818], [14.501, 2.149, 11.47], [9.723, 12.556, 5.645], [13.692, 7.808, 13.199], [7.83, 6.656, 12.206], [2.097, 3.565, 4.925], [1.782, 12.291, 12.123], [9.949, 15.076, 14.151], [2.626, 14.964, 7.055], [7.451, 14.2, 2.544], [13.89, 6.323, 8.674], [6.216, 13.554, 8.405], [3.949, 15.285, 4.617], [14.636, 5.314, 3.15], [7.984, 5.615, 3.347], [14.444, 14.302, 8.372], [10.872, 6.18, 1.643], [0.56, 8.756, 3.862], [11.999, 9.857, 3.172], [2.128, 8.6, 7.863], [6.617, 11.312, 13.143], [10.559, 1.057, 5.912], [4.685, 13.196, 15.483], [13.382, 2.636, 2.628], [6.996, 1.68, 7.789], [1.037, 14.762, 10.028], [2.66, 9.953, 13.543], [14.852, 11.5, 8.413], [11.751, 2.729, 9.979], [5.063, 5.15, 9.937], [15.072, 10.729, 0.08], [15.546, 13.363, 3.927], [14.026, 14.96, 14.108], [5.838, 7.457, 6.768], [11.357, 2.878, 14.038], [4.697, 3.925, 1.49], [1.883, 5.11, 1.911], [15.296, 2.038, 0.268], [13.567, 6.482, 0.837], [8.044, 8.056, 9.325], [5.228, 11.129, 9.336], [14.639, 5.175, 12.224], [1.81, 1.174, 3.556], [1.292, 1.522, 13.311], [13.356, 10.706, 6.229], [13.164, 12.878, 12.376], [6.839, 4.918, 14.214]]}}, "notes_on_the_results": {"why_null": "Values of hse06_gap_between_levels_at_gamma_ev that aren't known to be sound are left out. Values of youngs_modulus_gpa, bulk_modulus_gpa and shear_modulus_gpa that aren't known to be sound are left out."}, "run_times": ["melt and quench on a learned NEP in LAMMPS, and an anneal on PET-MAD-S 1.6, of which only 4 hot melts are used here, 6 runs (97 to 104 atoms): 1,021 to 1,131 s each on 4 vCPUs (AMD EPYC).", "r²SCAN+rVV10 dynamics in the DFT code, for one of a quench's four stages, 16 runs (97 to 104 atoms): 161 to 216 s each on one H100.", "r²SCAN+rVV10 relaxation, 4 runs (97 to 104 atoms): 192 to 350 s each on 8 vCPUs (Intel Xeon).", "r²SCAN optical spectrum and HSE06 levels in the DFT code, 4 runs (97 to 104 atoms): 143 to 471 s each on 16 vCPUs (AMD EPYC, Intel Xeon).", "r²SCAN+rVV10 elastic constants in the DFT code, with the ions' moves proposed by the learned potential PET-MAD-S 1.6, 4 runs (97 to 104 atoms): 187 to 363 s each on 16 vCPUs (AMD EPYC, Intel Xeon).", "r²SCAN response to a field in the DFT code, 3 runs (97 to 104 atoms): 24 to 33 s each on one H100.", "r²SCAN+rVV10 force constants in the DFT code, along moves proposed by the learned potential PET-MAD-S 1.6, 3 runs (97 to 104 atoms): 107 to 211 s each on 16 vCPUs (AMD EPYC)."]}